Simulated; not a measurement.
{"property": "capture of carriers at a defect's level", "host": "monoclinic HfO₂", "formula": "HfO2", "space_group": "P2_1/c", "defect": "Ba on a site of Hf next to W on a site of Hf", "symbol": "Ba_Hf–W_Hf", "level": "(-2/-3)", "series": ["Capture at the levels of Ba_Hf–W_Hf in monoclinic HfO₂", "Capture at the (-2/-3) level of Ba_Hf in monoclinic HfO₂, alone and with a neighbouring defect", "Capture at the (-2/-3) level of W_Hf in monoclinic HfO₂, alone and with a neighbouring defect"], "method": "Every value is calculated by DFT, and not measured, in our plane-wave PAW DFT code. Each is under its method's name: the screened hybrid HSE06; DD-r²SCAN, which is r²SCAN with a share of 1/ε∞ = 0.22 of unscreened exact exchange; the middle-range hybrid HISS; or plain r²SCAN, whose gap is too narrow. The cell has 144 sites, on r²SCAN's lattice, with one mean-value k-point and smooth cutoffs centred on 510 eV (HSE06 and HISS) and 540 eV (DD-r²SCAN and r²SCAN). Each charge's start came from a search of many sites, shapes and spins in r²SCAN and HSE06, on an earlier build. HSE06 relaxed those starts. To find two states that a downhill path joins, one charge's structure is then given the other charge and relaxed. Each method relaxed both states at those spins, and followed each along the line through the minima, with closed shells kept unpolarised. Lower electronic states were searched for at both minima's structures, and not at the other points. The points take a looser SCF tolerance than the default, which moved a test's energy by under 0.2 meV. Where the carrier leaves its orbital on the defect, the difference of the two curves is extended as a straight line. Levels have Kumagai and Oba's correction (Phys. Rev. B 89, 195205), and count from that method's own band edges. The ions beyond the cell are added, as a second vibration that a point charge displaces, to the relaxation energies, Huang–Rhys factors, light, barriers and cross-sections. Cross-sections follow Alkauskas, Yan and Van de Walle (Phys. Rev. B 90, 075202), on each method's anharmonic curves. All take HSE06's electron–phonon coupling with the bands within 26 meV of the edge, uncorrected for the cell's charge, and a point charge's Sommerfeld factor at HSE06's harmonic mean mass. That analysis is by our own code. There is no spin–orbit coupling, dispersion term, vibrational entropy or narrowing of the gap by vibrations.", "lab_check": {"result": "This kind missed most of the marks that were set before it was compared with measurements. Only its levels passed. The figures are HSE06's, mostly for Si, Ge and GaN, and no gate oxide or silicon nitride was checked.", "levels": "Passed in HSE06 and DD-r²SCAN, and missed in the other two. 55 of 57 were found, and missed by 0.13 eV on average (10% of the gap), and by up to 0.67. DD-r²SCAN's missed by 0.13, HISS's by 0.18 and r²SCAN's by 0.28. Differences within a host missed by 0.14 eV, which is 90% of their mean size, though those over 0.2 eV had the right sign in 93% of pairs. The only three in oxides (Ga₂O₃ and ZnO) were all about 0.4 eV too shallow (34 to 71% of their depth). HSE06's gaps of GaN and AlN are 8% too narrow, and the other hybrids' 5 to 16% too wide. Oxides' gaps may be further off.", "relaxation_energies": "Missed. 20 were too large by 0.17 eV on average (53% of the measured mean), as an offset and not a factor, and the other hybrids' were larger still. In GaN about 0.07 eV of that comes from how the measured ones are defined. Changes within a host were good to 28%, and those over 0.1 eV had the right sign in 96% of pairs. Ten phonon energies were 37% too low, largely as they leave out the ions beyond the cell.", "light": "Missed. All 16 energies were too low, by 0.45 eV on average (17%; DD-r²SCAN's missed by 12% and HISS's by 11%) and by up to 1.3 in ZnO, though changes over 0.2 eV within a host all had the right sign. Ten widths in GaN were within 11% on average, but their order was unreliable.", "cross_sections": "Missed badly. 30 of 44 got a value. The 16 that release under three times their relaxation energy were off by a median factor of 10, and by up to 10⁵. The other 14 were off by a median factor of about 6,000, and by up to 10¹⁰ or more, nearly all too low, as were all 7 at attractive centres.", "barriers": "Missed. The cross-sections' own had a value for only 11, which missed by 0.02 eV on average, or as much as their size. Of the 16 classical barriers on the curves, 8 were under 0.1 eV, and the rest were 0.12 to 2.3 eV. So a high barrier or a small cross-section here doesn't show that the real capture is slow."}, "known_error": "A random sample, of 69 levels of 25 defects, was repeated in HSE06 in a cell about twice as large, at one k-point. In gaps over 2 eV the levels moved by 0.3% of the gap on average, the relaxation energies by 1.5% of their mean and the barriers by 5% of theirs. In narrower gaps those were 1.3%, 7% and 27%, the last mostly in a few cases. Cross-sections typically moved under twofold, but at worst by over 10⁵ (in Ge). By the later, fuller set of those repeats, about one in nine distances between the minima, and one in seven Huang–Rhys factors, moved by 10% or more. Searching 26 crossings in all coordinates changed their barriers by about 20% of their mean, and lowered 5 by over 0.1 eV. In a small cell, VASP's HSE06 repeated 172 sums of the two relaxation energies to 0.3% of their mean in the wider gaps, and to 0.5% in the narrower. In one more it ended in another electronic state, and was 55% higher. A barrier that rests on an extended curve is rough. Searching 61 defects again, with three times the random moves, found a lower state at 7 of their 183 stable charges (4%).", "definitions": "Q is the mass-weighted distance along the straight line from the higher charge's minimum (x = 0) to the lower's (x = 1). A charge's relaxation energy is its energy at the other's structure above its own minimum. Its phonon energy is from the cell's curvature along Q about that minimum, and its Huang–Rhys factor counts the phonons in its relaxation. A barrier on the curves is the least classical energy at which the two states meet, with the carrier at its band's edge. Tunnelling or a crossing off the line can make a real activation energy far lower, and a repulsive centre's field adds to it. Marcus's is (released − λ)²/4λ, for the mean relaxation energy λ, where the two are within twofold. A capture is inverted if it releases more than the final charge's relaxation energy. Light's energies are vertical ones, between the level and that band's edge. They're given where they lie in the gap and both charges keep the carrier on the defect, and don't show that it glows. A width is at half height, for a Gaussian. It takes one vibration along the line for all those in the cell, and so is narrower than they would give wherever soft and stiff ones both take part. A cross-section is for direct capture by many phonons alone, into one final structure, and is the coefficient over √(3kT/m), with the density-of-states mass. It leaves out capture through excited or hydrogen-like states, other vibrations, Auger capture and light, so a real one can be far larger. The carrier is taken to be in its band, though many oxides trap holes by themselves. A host's atom between the sites, with an empty site beside it, has sometimes just swung aside by about 1 Å, with its bonds whole. A small v is a vacancy.", "notes_with_values_in_HSE06_unless_they_name_another_method": ["In this host HSE06 traps a hole with no defect, about 0.11 eV from its band's edge. So a defect binds one only by as much as its level is deeper than that.", "Some of these results are doubtful; see the notes after them."], "band_gap_eV": {"HSE06": 5.72, "DD-r²SCAN": 6.58, "HISS": 6.58, "r²SCAN": 4.59}, "level_above_valence_band_eV": {"HSE06": 5.54, "DD-r²SCAN": 6.12, "HISS": 6.31, "r²SCAN": 4.68}, "distance_between_the_minima_u½Å": {"HSE06": 3.72, "DD-r²SCAN": 3.92, "HISS": 3.71, "r²SCAN": 3.89}, "longest_move_of_an_atom_Å": {"HSE06": 0.53, "DD-r²SCAN": 0.58, "HISS": 0.56, "r²SCAN": 0.55}, "part_of_each_relaxation_energy_from_ions_beyond_the_cell_eV": 0.28, "states": [{"charge": -2, "net_spin_μB": 2, "structure_in_HSE06": "One Ba lies on a 7-fold site of Hf, with 8 O at 2.33 to 3.36 Å. One W lies on a 7-fold site of Hf, with 7 O at 1.94 to 2.27 Å. Those two atoms are 3.37 Å apart.", "relaxation_energy_eV": {"HSE06": 0.89, "DD-r²SCAN": 0.93, "HISS": 0.97, "r²SCAN": 0.79}, "phonon_energy_meV": {"HSE06": 21, "DD-r²SCAN": 21, "HISS": 23, "r²SCAN": 19}, "Huang_Rhys_factor": {"HSE06": 32.0, "DD-r²SCAN": 34.0, "HISS": 34.0, "r²SCAN": 30.0}}, {"charge": -3, "net_spin_μB": 1, "structure_in_HSE06": "One Ba lies on a 7-fold site of Hf, with 7 O at 2.33 to 2.60 Å. One W lies on a 7-fold site of Hf, with 7 O at 1.95 to 2.37 Å. Those two atoms are 3.35 Å apart.", "relaxation_is_a_rough_one_from_an_extended_curve_in": "r²SCAN", "relaxation_energy_eV": {"HSE06": 0.79, "DD-r²SCAN": 0.84, "HISS": 0.89, "r²SCAN": 0.7}, "phonon_energy_meV": {"HSE06": 20, "DD-r²SCAN": 21, "HISS": 22, "r²SCAN": 18}, "Huang_Rhys_factor": {"HSE06": 28.0, "DD-r²SCAN": 30.0, "HISS": 31.0, "r²SCAN": 26.0}}], "electron_capture": {"reaction": "Ba_Hf–W_Hf(-2) + e⁻ → Ba_Hf–W_Hf(-3)", "centre": "repulsive", "energy_released_eV": {"HSE06": 0.18, "DD-r²SCAN": 0.46, "HISS": 0.27, "r²SCAN": -0.09}, "barrier_on_the_curves_eV": {"DD-r²SCAN": 0.05}, "Marcus's_barrier_eV": {"HSE06": 0.13, "DD-r²SCAN": 0.05, "HISS": 0.12, "r²SCAN": 0.24}, "absorbed_light_that_frees_the_carrier_eV": {"HSE06": 1.07, "DD-r²SCAN": 1.4, "HISS": 1.24, "r²SCAN": 0.69}, "direct_multiphonon_cross_section_at_300_K_cm²": {"HSE06": 4.6e-20, "DD-r²SCAN": 1.7e-18, "HISS": 6.8e-20, "r²SCAN": 4.1e-22}, "its_range_among_the_hybrids_in_decades": 1.6, "in_HSE06": {"coupling_eV_per_u½Å": 0.038, "coupling_taken_at": "Ba_Hf–W_Hf(-3)", "Sommerfeld_factor_at_300_K": 0.00016, "coefficient_at_300_K_cm³_per_s": 4.3e-13, "cross_section_cm²": {"150 K": 2.2e-22, "450 K": 5.1e-19}, "its_activation_energy_near_300_K_eV": 0.17}}, "hole_capture": {"reaction": "Ba_Hf–W_Hf(-3) + h⁺ → Ba_Hf–W_Hf(-2)", "centre": "attractive", "energy_released_eV": {"HSE06": 5.54, "DD-r²SCAN": 6.12, "HISS": 6.31, "r²SCAN": 4.68}, "barrier_on_the_curves_eV": {"HSE06": "over 2.5", "DD-r²SCAN": "over 2.5", "HISS": "over 2.5", "r²SCAN": "over 2.5"}, "Marcus's_barrier_eV": {"HSE06": "over 2.5", "DD-r²SCAN": "over 2.5", "HISS": "over 2.5", "r²SCAN": "over 2.5"}, "emitted_light_eV": {"HSE06": 4.65, "DD-r²SCAN": 5.18, "HISS": 5.34, "r²SCAN": 3.89}, "its_width_at_0_K_eV": {"HSE06": 0.44, "DD-r²SCAN": 0.44, "HISS": 0.45, "r²SCAN": 0.42}, "doubts_on_the_cross_section": "In HSE06 the capture releases over three times its relaxation energy, where one vibration gives far too little, and other routes usually take over. An attractive centre often captures much faster through its hydrogen-like states.", "direct_multiphonon_cross_section_at_300_K_cm²": {"HSE06": "under 1e-24", "DD-r²SCAN": "under 1e-24", "HISS": "under 1e-24", "r²SCAN": "under 1e-24"}, "in_HSE06": {"coupling_eV_per_u½Å": 0.013, "coupling_taken_at": "Ba_Hf–W_Hf(-2)", "Sommerfeld_factor_at_300_K": 45.0}}, "agreement_between_methods": {"the_level_lies": {"in the gap's upper half": "HSE06, DD-r²SCAN and HISS", "outside the gap": "r²SCAN"}, "the_lower_barrier_on_the_curves_is": {"the electron's": "HSE06, DD-r²SCAN, HISS and r²SCAN"}, "the_electron's_capture_is": {"not inverted": "HSE06, DD-r²SCAN, HISS and r²SCAN"}, "the_hole's_capture_is": {"inverted": "HSE06, DD-r²SCAN, HISS and r²SCAN"}, "range_of_λ_among_the_hybrids_as_percent_of_its_mean": 11}, "atoms_in_HSE06": {"orbital_that_takes_the_carrier": "By Löwdin's projections at x = 0.4 and one k-point, which can make like atoms differ, it has 65% on W1 (mostly d), and 3% on the half of the atoms that is furthest from the defect.", "bonds_and_near_distances_that_change_most_Å_from_-2_to_-3": ["O1–Hf1 3.383 → 2.918", "Hf2–O7 2.462 → 2.338", "O13–Ba1 3.359 → 3.470", "O7–W1 2.266 → 2.367", "O2–W1 1.966 → 2.057", "O3–W1 2.078 → 2.159"], "columns": "atom | place at x = 0, in Å from the defect's middle | move to x = 1, in Å | moments at x = 0 and 1, in μB | Bader charges likewise", "nearest_atoms": ["Ba1 | -1.21 0.15 -1.17 | -0.01 -0.04 0.07 | 0.01 0.01 | 1.55 1.54", "W1 | 1.21 -0.15 1.17 | 0.10 0.01 -0.08 | 1.48 0.76 | 2.48 2.08", "O1 | 0.69 -1.02 -0.48 | 0.27 0.36 -0.27 | 0.05 0.04 | -1.29 -1.31", "O2 | -0.42 0.96 1.11 | 0.00 0.04 0.01 | 0.05 0.02 | -1.28 -1.29", "O3 | -0.07 -1.62 1.89 | 0.03 -0.06 -0.12 | 0.05 0.03 | -1.32 -1.34", "O4 | 2.26 -1.14 2.73 | 0.02 -0.01 0.02 | 0.04 0.02 | -1.38 -1.40", "O5 | 1.80 1.36 2.59 | -0.01 0.02 0.01 | 0.05 0.03 | -1.38 -1.39", "O6 | 2.18 1.40 -0.05 | 0.04 0.12 0.00 | 0.03 0.01 | -1.39 -1.39", "O7 | 2.94 -1.23 0.20 | 0.12 -0.13 -0.11 | 0.02 0.00 | -1.37 -1.38", "O8 | -0.18 2.17 -1.82 | 0.01 -0.03 0.00 | 0.00 0.00 | -1.34 -1.33", "O9 | -2.21 -1.39 -2.71 | 0.00 0.01 0.00 | 0.00 0.00 | -1.39 -1.39", "O10 | -2.63 -1.43 0.22 | -0.03 -0.02 0.01 | 0.00 0.00 | -1.39 -1.39", "O11 | -2.59 1.47 -2.89 | 0.01 -0.03 0.03 | 0.00 0.00 | -1.40 -1.40", "O12 | -3.03 1.51 0.05 | -0.03 0.00 0.00 | 0.00 0.00 | -1.40 -1.41", "O13 | 0.73 -1.56 -3.31 | 0.05 -0.05 -0.05 | 0.00 0.00 | -1.38 -1.38", "Hf1 | 3.76 0.28 -1.04 | -0.05 0.00 0.03 | 0.01 0.00 | 2.77 2.74", "Hf2 | 1.60 -2.37 -1.52 | 0.04 0.04 0.03 | 0.03 0.02 | 2.74 2.73", "Hf3 | -1.74 2.41 1.55 | 0.02 -0.02 0.00 | 0.02 0.01 | 2.74 2.70", "O14 | -0.17 -3.39 -1.81 | -0.03 0.12 0.10 | 0.00 0.00 | -1.37 -1.39"]}, "curves_in_HSE06": {"columns": "x | Q in u½Å | the cell's energy in eV above its own minimum, of Ba_Hf–W_Hf(-2) | of Ba_Hf–W_Hf(-3). Brackets mark a point that the curve leaves out, as one charge's electrons are changing their state there or before it, and a dash one that wasn't obtained.", "points": ["-1.54 | -5.72 | 2.609 | –", "-1.18 | -4.38 | 1.422 | –", "-0.83 | -3.07 | 0.639 | –", "-0.46 | -1.71 | 0.177 | (0.811)", "0.00 | 0.00 | 0.000 | 0.506", "0.20 | 0.74 | 0.027 | 0.340", "0.40 | 1.49 | 0.103 | 0.202", "0.60 | 2.23 | 0.224 | 0.096", "0.80 | 2.98 | 0.390 | 0.026", "1.00 | 3.72 | 0.604 | 0.000", "1.48 | 5.49 | 1.365 | 0.184", "1.84 | 6.83 | 2.257 | 0.641", "2.19 | 8.13 | 3.469 | 1.433", "2.53 | 9.42 | 5.080 | 2.629"]}, "host_crystal": {"primitive_cell_Å": ["5.1136 0.0000 -0.0068", "0.0000 5.1816 0.0000", "-0.8647 0.0000 5.2237"], "supercell_matrix": [[-1, 2, -1], [1, 2, 1], [2, -1, -1]], "nearest_image_Å": 12.4, "means_over_directions_in_r²SCAN": {"optical_permittivity": 4.55, "static_permittivity": 17.6, "mean_longitudinal_optical_phonon_meV": 83}, "masses_of_one_band_and_valley_in_HSE06": {"electron": {"density_of_states": 1.6, "harmonic_mean": 1.3}, "hole": {"density_of_states": 3.1, "harmonic_mean": 2.7}}}, "notes_on_the_results": {"notes_with_values_in_HSE06_unless_they_name_another_method": ["In the search for starts this pair at -3 lay above its separated parts at every Fermi level, so there it isn't bound, and would last only while they can't move.", "In r²SCAN the level lies outside the gap, so one of the two charges would give up its carrier to a band."]}, "run_times": ["HSE06 relaxation and search for lower electronic states in our DFT code, 3 runs (144 atoms): 44 to 46 s each on one H100.", "HSE06 in our DFT code: both charges' relaxations, the points of both curves, and the searches for lower electronic states (144 atoms): 387 s on one H100.", "HSE06 relaxation of the perfect supercell, and band edges in the primitive cell, in our DFT code (144 atoms): 19 s on one H200.", "HSE06 electron–phonon couplings with the band edges in our DFT code (144 atoms): 224 s on one H100.", "DD-r²SCAN in our DFT code: both charges' relaxations, the points of both curves, and the searches for lower electronic states (144 atoms): 525 s on one H100.", "DD-r²SCAN relaxation of the perfect supercell, and band edges in the primitive cell, in our DFT code (144 atoms): 17 s on one H200.", "HISS in our DFT code: both charges' relaxations, the points of both curves, and the searches for lower electronic states (144 atoms): 544 s on one H100.", "HISS relaxation of the perfect supercell, and band edges in the primitive cell, in our DFT code (144 atoms): 49 s on one H200.", "r²SCAN in our DFT code: both charges' relaxations, the points of both curves, and the searches for lower electronic states (144 atoms): 1,756 s on 32 vCPUs (AMD EPYC 9755).", "r²SCAN relaxation of the perfect supercell, and band edges in the primitive cell, in our DFT code (144 atoms): 20 s on 32 vCPUs (AMD EPYC)."]}